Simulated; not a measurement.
{"formula": "CsZn4As3", "space_group": "P4/mmm", "property": "quasiparticle band gap", "method": {"name": "G₀W₀ from HSE06, without phonons or spin–orbit coupling, but for the values that name the coupling", "program": "dft", "known_error": "In our tests on six crystals whose gaps in r²SCAN are too narrow to start from, G₀W₀ from HSE06 without spin–orbit coupling was 0.1 to 0.5 eV wider than the measured gap."}, "notes": ["For the gap with spin–orbit coupling, each band edge is moved as the coupling moves it in r²SCAN.", "The DFT code gives the quasiparticle levels, and our own scripts extrapolate them in plane waves and k-points and interpolate them onto a denser mesh of k-points."], "caution": "The crystal's structure or ground state is in some doubt; see the notes after the results.", "values": {"band_gap_eV": 0.95, "gap_type": "direct, or nearly so", "valence_top_at": "Γ", "conduction_bottom_at": "Γ", "least_direct_gap_eV": 0.95, "numerical_error_eV": 0.06, "quasiparticle_weight_at_valence_top": 0.79, "quasiparticle_weight_at_conduction_bottom": 0.8, "gap_between_the_same_states_in_HSE06_eV": 0.6, "gap_between_the_same_states_with_bare_exchange_eV": 5.4, "band_gap_with_spin_orbit_eV": 0.86, "least_direct_gap_with_spin_orbit_eV": 0.86}, "structure": {"cell": {"a": 4.171, "c": 10.708}, "sites": [["Cs", "1a", 0, 0, 0], ["Zn", "4i", 0, 0.5, 0.3473], ["As", "1b", 0, 0, 0.5], ["As", "2h", 0.5, 0.5, 0.2206]], "relaxed_in": "r²SCAN", "starting_structure": "a measured one from the Crystallography Open Database"}, "ground_state": {"method": "r²SCAN", "program": "dft", "energy_above_hull_meV_per_atom": 0, "band_gap_eV": 0.2, "magnetic_order": "none"}, "notes_on_the_results": {"notes": ["Other k-points, in another valley or along a flat band, lie so near an edge in energy that whether the gap is direct is too close to tell. Taken at face value, the conduction band is 0.02 eV higher at Z than at Γ.", "On 72 k-points, with the screening and the empty bands cut off at 100 eV, G₀W₀'s gap is an unconverged 0.85 eV. Extrapolating the mesh, from 36 and 72 points, changes that by +0.02 eV. Extrapolating the basis, by runs with harder PAW files and cutoffs of up to 260 eV on a coarser mesh, and by a remainder that is fitted to higher cutoffs in small cells, changes it by +0.07 eV. The numerical error is about ±0.06 eV, mostly from the basis.", "With the coupling, r²SCAN's least direct gap is 0.11 eV. Its bands are taken not to be inverted, since the states on the gap's two sides don't exchange their weights on the elements.", "The remaining notes are on the crystal's structure and ground state.", "Learned potentials relaxed some other structures of this formula and put them higher, and DFT didn't calculate them, so one may still be lower."]}, "run_times": {"this_property": ["G₀W₀@HSE06 quasiparticle energies with their ground state, 2 runs (8 atoms, 474 bands, 100 eV screening cutoff): 17 s (4 k-points) and 53 s (36 k-points) on 4 vCPUs (AMD EPYC).", "G₀W₀@HSE06 quasiparticle energies with their ground state, 4 runs (8 atoms): from 14 s (4 k-points, 522 bands, 105 eV screening cutoff) to 37 s (4 k-points, 1,841 bands, 260 eV screening cutoff) on 16 vCPUs (AMD EPYC), summing to 1.9 min.", "r²SCAN single point with band energies, 2 runs (8 atoms): 5 s (100 k-points, bands at 7 k-points) and 6 s (128 k-points, bands at 15 k-points) on 4 vCPUs (AMD EPYC).", "r²SCAN+SOC single point with band energies (8 atoms, 100 k-points, with a search for the band edges over many further k-points): 10 s on 16 vCPUs (AMD EPYC).", "r²SCAN+SOC single point with band energies (8 atoms, 100 k-points, bands at 7 k-points): 12 s on 4 vCPUs (AMD EPYC).", "Together these used 40 vCPU-minutes."]}}